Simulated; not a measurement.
{"formula": "Cs2Cr4O13", "space_group": "P2_1/c", "property": "refractive index and optical absorption", "method": {"name": "r²SCAN by independent particles, moved to HSE06's gap, without excitons, local fields, phonons or spin–orbit coupling", "program": "dft", "known_error": "In our tests on 54 crystals with direct gaps over 1.2 eV, it missed the refractive index measured below the gap by 3% on average, while Abbe numbers were about a quarter too high, and absorption near the edge was often only half the measured."}, "notes": ["The chromate ion also absorbs light below this gap, by an excitation within the ion, so the gap is no edge of absorption. The onsets and the Abbe number are then too high, and the index too low.", "The onsets share the error of HSE06's gap. We have no test on chromates, and in our tests on 35 oxides of other early transition metals with wide gaps, HSE06 lay 1.0 eV above the measured edge of absorption on average.", "Coordinates of k are in the reciprocal axes of the conventional cell.", "The remaining notes are on the crystal's structure and ground state.", "The gap in r²SCAN is typically 20 to 30% too narrow, by our tests."], "values": {"refractive_index_at_long_wavelengths": 1.94, "electronic_permittivity": 3.76, "refractive_index_at_589_nm": 2.02, "refractive_index_at_589_nm_by_polarisation": {"along b": 1.99, "at 11° from a": 2.02, "at 23° from c": 2.04}, "birefringence_at_long_wavelengths": 0.045, "birefringence_at_589_nm": 0.048, "abbe_number": 16, "onset_of_direct_absorption_at_1_per_μm_eV": 3.36, "onset_above_band_gap_eV": 0.12, "onset_of_direct_absorption_at_10_per_μm_eV": 3.85, "direct_absorption_at_589_nm_per_μm": 0, "efficiency_of_an_ideal_solar_cell_0.5_μm_thick_by_direct_absorption_percent": 1.4}, "structure": {"cell": {"a": 8.034, "b": 20.709, "c": 9.932, "beta": 123.82}, "sites": [["Cs", "4e", 0.0961, 0.2378, 0.502], ["Cs", "4e", 0.4106, 0.5994, 0.586], ["Cr", "4e", 0.055, 0.0765, 0.803], ["Cr", "4e", 0.2212, 0.053, 0.3584], ["Cr", "4e", 0.3861, 0.7241, 0.9501], ["Cr", "4e", 0.4382, 0.6048, 0.1863], ["O", "4e", 0.0464, 0.6152, 0.6211], ["O", "4e", 0.0556, 0.0975, 0.2207], ["O", "4e", 0.1288, 0.1253, 0.7218], ["O", "4e", 0.1329, 0.522, 0.8523], ["O", "4e", 0.2051, 0.7257, 0.3887], ["O", "4e", 0.2402, 0.0343, 0.9385], ["O", "4e", 0.2785, 0.5714, 0.2076], ["O", "4e", 0.3033, 0.0859, 0.5275], ["O", "4e", 0.3228, 0.6519, 0.0164], ["O", "4e", 0.4083, 0.2471, 0.9001], ["O", "4e", 0.4113, 0.7065, 0.8059], ["O", "4e", 0.42, 0.1484, 0.1616], ["O", "4e", 0.4207, 0.0456, 0.3329]], "relaxed_in": "r²SCAN", "starting_structure": "a measured one from the Crystallography Open Database"}, "ground_state": {"method": "r²SCAN", "program": "dft", "energy_above_hull_meV_per_atom": 18, "magnetic_order": "none"}, "notes_on_the_results": {"notes": ["Every transition is moved up by 1.18 eV, which makes the least direct gap 3.24 eV, as in HSE06. That is also its band gap.", "The transition across r²SCAN's least direct gap, at a point near k = (0.24, 0, −0.58), is forbidden or nearly so: its Kane energy 2|p|²/m is under 0.01 eV. The first transition at that point whose mean Kane energy is 1 eV or more lies 1.60 eV higher.", "Some polarisation reaches 1 per μm at 3.34 eV, and at 3.81 eV all of them do, a spread of 0.47 eV. The first polarisation lies nearly perpendicular to the ab plane and the last along a, 80° apart. In between, the strongest absorption falls back to 0.26 per μm, at 3.75 eV.", "Up to 10 eV, the mean ε₂, smoothed by 0.1 eV, has 5 peaks, of which the lowest in energy and the most prominent are 4.8 at 4.9 eV, 4.0 at 6.9 eV, 3.9 at 7.5 eV and 4.6 at 8.4 eV."]}, "run_times": {"this_property": ["HSE06 single point with band energies (76 atoms, 4 k-points, bands at 7 k-points): 93 s on 32 vCPUs (Intel Xeon).", "r²SCAN single point with independent-particle optics (76 atoms, 16 k-points, 653 bands, k·p interpolation between the k-points): 5.5 min on 16 vCPUs (Intel Xeon).", "r²SCAN single point with independent-particle optics (76 atoms, 16 k-points, 1 k-point for the optics, 195 empty bands): 1.7 min on 16 vCPUs (AMD EPYC).", "Together these used 2.7 vCPU-hours."]}}